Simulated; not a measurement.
{"formula": "ZrO2", "space_group": "P2_1/c", "property": "point defect", "of": {"defect": "interstitial W"}, "method": {"name": "r²SCAN supercell at one k-point, searched from several starting structures in PBEsol, relaxed in VASP, given its energies by single points in our DFT code, corrected for its size, and set against HSE06's band edges, with VASP's changes of energy in a larger supercell of 144 atoms", "program": "VASP 6.6.1 for the supercells' structures, with our DFT code for their energies, our DFT code for the band edges and the permittivity, and pydefect 0.10.1 for the correction", "known_error": "Twenty-nine levels of Ti to Cu, nearly all in tetrahedral semiconductors, were 0.2 eV from measured ones on average, but both in gaps of over 3.5 eV were 0.8 too high; formation energies were 0.5 eV off for Schottky and Frenkel pairs, nearly all in halides, and a like calculation of neutral oxygen vacancies was 0.8 eV off; those tests had no larger supercell and no 4d or 5d guest. All those tests but the oxygen vacancies' had VASP's energies for the supercells, and not our DFT code's. The cells weren't relaxed again in our DFT code, which would usually change the energies only slightly. A capture's relaxation and emission peak are more sensitive to that."}, "notes": ["Charges from +6 to 0 were calculated, in a supercell of 72 atoms whose images lie 9.6 Å apart. There, at one mean-value k-point, away from Γ, VASP relaxed 37 defect structures with PBEsol, and then, with r²SCAN, the best at each charge that the defect held. A relaxation stops, often at its first step in the second functional, once it is predicted to gain under 4 meV more in the first or 8 meV in the second, and that gain is counted. One that runs out of steps may have up to 50 meV left. The size correction (after Kumagai and Oba) uses a static permittivity of 17 to 23 by axis.", "Spin–orbit coupling is left out, though it is strong in the 5d shell of W, so any level or spin that involves that shell is less sure.", "The remaining notes are on the crystal's structure and ground state.", "The gap in r²SCAN is typically 20 to 30% too narrow, by our tests."], "caution": "Some of these results are doubtful; see the notes after them.", "structure": {"cell": {"a": 5.154, "b": 5.225, "c": 5.332, "beta": 99.41}, "sites": [["Zr", "4e", 0.2239, 0.0422, 0.2903], ["O", "4e", 0.0503, 0.7427, 0.5222], ["O", "4e", 0.4313, 0.1674, 0.6551]], "relaxed_in": "r²SCAN", "starting_structure": "a measured one from the Crystallography Open Database"}, "values": {"host_band_gap_eV": 5.21, "stable_charges": [6, 5, 4, 3, 2, 1, 0], "further_charges_may_be_stable": true, "transition_levels": [{"charges": "+6/+5", "above_valence_band_eV": 1.3, "below_conduction_band_eV": 3.9}, {"charges": "+5/+4", "above_valence_band_eV": 2.05, "below_conduction_band_eV": 3.16}, {"charges": "+4/+3", "above_valence_band_eV": 2.61, "below_conduction_band_eV": 2.6}, {"charges": "+3/+2", "above_valence_band_eV": 3.08, "below_conduction_band_eV": 2.13}, {"charges": "+2/+1", "above_valence_band_eV": 3.65, "below_conduction_band_eV": 1.56}, {"charges": "+1/0", "above_valence_band_eV": 4.17, "below_conduction_band_eV": 1.04}], "formation_energy_with_fermi_level_at_valence_band_top_eV": {"+6": -10.14, "+5": -8.83, "+4": -6.78, "+3": -4.17, "+2": -1.09, "+1": 2.56, "0": 6.72}, "formation_energy_with_fermi_level_in_mid_gap_eV": 3.63, "growth_for_these_energies": {"favours_the_defect": "most", "chemical_potentials_from_elements_at_0_K_eV": {"W": 0.0}, "in_equilibrium_with": ["elemental W"]}, "unpaired_electrons": {"+6": 0, "+5": 1, "+4": 0, "+3": 1, "+2": 0, "+1": 1, "0": 0}}, "ground_state": {"method": "r²SCAN", "program": "our DFT code", "energy_above_hull_meV_per_atom": 0, "magnetic_order": "none"}, "notes_on_the_results": {"notes": ["Aligned by the mean electrostatic potential, HSE06's valence-band top lies 0.70 eV below r²SCAN's, and its conduction-band bottom 0.36 eV above r²SCAN's, whose gap is 4.15 eV with the supercell's settings. Unless it is said below, a deep level stays put while those edges move, so its depth changes by that edge's shift.", "The formation energies and levels are from single points in our DFT code with r²SCAN, at the same k-point, on the structures that VASP relaxed: the perfect cell's and the defect's at charges of +6, +5, +4, +3, +2, +1 and 0. The elements' energies are our DFT code's too, as the chemical potentials are. The structures, the spins, the orbitals that decide which states count, the changes in the larger supercell and the relaxation that follows a capture are VASP's. So are r²SCAN's own gap and band edges above, and the energy by which the perfect crystal traps a carrier, which therefore compares only roughly with the energies here.", "With r²SCAN, VASP also relaxed the states that are stable or nearly so in a larger supercell, of 144 atoms whose images lie 12.5 Å apart, and corrected them likewise. That changed their energies by −0.08 eV at +6, −0.07 eV at +5, +0.05 eV at +4, −0.02 eV at +3, +0.02 eV at +2, −0.01 eV at +1 and −0.01 eV at 0. The results include those changes, while the structures, the relaxation that follows a capture and any other state's energy are the first cell's. Counting from the valence-band top, the first cell alone gave (+6/+5) at 1.30 eV; (+5/+4) at 1.93 eV; (+4/+3) at 2.68 eV; (+3/+2) at 3.05 eV; (+2/+1) at 3.68 eV; (+1/0) at 4.16 eV. A still larger cell might move (+5/+4) by up to as much again, either way.", "At a charge of +4, it has 6 O at 1.87 to 2.19 Å. At a charge of +3, with one unpaired electron and 79% of the atoms' spin on one W, it has 6 O at 1.97 to 2.24 Å. At a charge of +5, with one unpaired electron and 65% of the atoms' spin on one W, it has 7 O at 1.92 to 2.25 Å. At a charge of +2, it has 7 O at 2.07 to 2.24 Å. At a charge of +6, it has 7 O at 1.88 to 2.21 Å.", "No figures are given for its capture of a hole at a charge of +3, since this study doesn't settle them.", "Where W has a partly filled d or f shell, its levels are less sure, since r²SCAN misplaces such a shell. No run was made at a negative charge, since the search stops where PBEsol shows no level of the defect's own for more electrons, so such a state isn't ruled out. At a charge of +6 the correction for the cell's size is 4.5 eV. It takes the charge as a point, and hasn't been tested here at so high a charge, so what rests on that state is less sure than usual.", "With the Fermi level less than 1.77 eV above the valence-band top its energy is below zero, so it would form until it had pushed the Fermi level back.", "The size correction reaches 4.5 eV in the first supercell, so the energy at a charge of +6, +5 and +4 is less sure. Its structure at a charge of +1 and 0 isn't described here, and may differ by bonds that are broken or made. Each charge's spin was chosen at a k-point that splits degenerate levels, and in PBEsol unless another came close there, so a higher one may be the true one. Only its likeliest places were calculated, so a lower one may have been missed. Only the nearest neighbours are listed, so longer bonds may be left out. HSE06 often makes so wide a gap too narrow, by a few tenths of an eV or, in the widest, by over 2 eV, so levels may lie further from one edge or both than is given, and one just inside the true gap may be missed. The edges' error also passes into the formation energies of charged states, and of those with a shallow or localised carrier."]}, "run_times": {"this_property": ["Our DFT code, r²SCAN single point, 9 runs: from 8 s (12 atoms, 72 k-points) to 51 s (73 atoms, 1 k-point, spin-polarised, charged cell) on 4 vCPUs, summing to 4.9 min.", "Our DFT code, HSE06 single point with band energies (12 atoms, 40 k-points, bands at 5 k-points): 29 s on 16 vCPUs (AMD EPYC).", "Our DFT code, r²SCAN single point with band energies (12 atoms, 126 k-points, bands at 4 k-points): 7 s on 4 vCPUs (AMD EPYC).", "Our DFT code, r²SCAN DFPT Γ-point phonons, permittivity and Born charges with their ground state (12 atoms, 72 k-points, further k-points of its own for the field's response): 28 s on 16 vCPUs (Intel Xeon).", "pydefect, finite-size charge corrections, 47 runs: 1 to 4 s each on 4 vCPUs (AMD EPYC), summing to 99 s.", "Its runs, timed or not, include those on the perfect crystal, and any on an element, but not those behind its hull of competing phases."]}}